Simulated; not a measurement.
{"subject": "SnO₂ with Hf on 6.25% of the Sn sites (1.7×10²¹ cm⁻³)", "series": ["Dopants on 6.25% of the Sn sites of SnO₂ (1.7×10²¹ cm⁻³)", "Hf on Sn in SnO₂"], "host": {"name": "SnO₂", "space_group": "P4_2/mnm", "conventional_vectors_ang": {"a": [4.759, 0.0, 0.0], "b": [0.0, 4.759, 0.0], "c": [0.0, 0.0, 3.201]}, "about": "Its lattice was relaxed beforehand in our DFT code, with r²SCAN.", "conduction_edge_at": "Γ", "valence_edge_at": "Γ"}, "cell": {"about": "One neutral dopant in a periodic cell with the undoped lattice, so the dopants form an ordered array, all of them substitutional, with no pairs, clusters or compensating defects. It doesn't show whether so much can be dissolved, or how much of it would be active in a real sample. In particular, one neutral dopant can't form a negative DX centre by taking another's electron.", "formula": "Sn15O32Hf", "nearest_dopants_apart_ang": 9.3, "vectors_ang": [[4.759, 4.759, 6.402], [-4.759, 4.759, -6.402], [-4.759, -4.759, 6.402]]}, "structure": {"method": "r²SCAN in VASP 6.6.1 (our patched build), on a k-mesh of 3×3×3, through Γ, with our own optimiser. PBEsol first relaxed 6 starts with no symmetry in a cell of 72 atoms: the dopant on its site, with its neighbours moved out or in, with a bond broken in either of two ways, and shaken. r²SCAN then relaxed the lowest few there, each with the symmetry that it nearly had, and the best once more with no symmetry and a bond stretched. The lowest, and up to three others that might be lower at this concentration, were then relaxed in this cell. A form with less symmetry is taken only if it's lower by about 0.03 eV. In r²SCAN, a dopant whose valence differs from the replaced atom's began with a moment, and unless one is given lost it, or was lower without it. A hybrid's own relaxation, which wasn't run, might trap a carrier that this leaves free.", "site": "Sn site, beside 6 O", "point_group": "mmm", "keeps_the_site's_symmetry": true, "dopant's_move_ang": 0.0, "bonds_ang": ["O 2.069", "O 2.069", "O 2.071", "O 2.071", "O 2.071", "O 2.071"], "the_replaced_atom's_bonds_ang": ["O 2.058", "O 2.058", "O 2.067", "O 2.067", "O 2.067", "O 2.067"], "atoms_near_the_dopant_ang": ["Hf 0.000 0.000 0.000", "O 1.463 1.463 0.000", "O -1.463 -1.463 0.000", "O -0.927 0.927 1.603", "O 0.927 -0.927 -1.603", "O 0.927 -0.927 1.603", "O -0.927 0.927 -1.603", "Sn 0.000 0.000 3.205", "Sn 0.000 0.000 -3.205", "O -3.301 1.453 0.000", "O -1.453 3.301 0.000", "O 1.453 -3.301 0.000", "O 3.301 -1.453 0.000", "Sn -2.380 2.380 1.604", "Sn 2.380 -2.380 -1.604", "Sn 2.380 -2.380 1.604", "Sn -2.380 2.380 -1.604", "Sn 2.387 2.387 1.598", "Sn -2.387 -2.387 -1.598", "Sn -2.387 -2.387 1.598", "Sn 2.387 2.387 -1.598", "O 1.455 1.455 3.195", "O -1.455 -1.455 -3.195", "O 1.455 1.455 -3.195", "O -1.455 -1.455 3.195"]}, "lattice_strain": {"method": "r²SCAN in VASP 6.6.1 (our patched build): the doped cell's stress, less the undoped cell's and corrected for the plane waves' cutoff and the forces left on its atoms, over the host's stiffness. This is the strain that would free the cell, to first order, averaged over the dopant's orientations. It includes the free carriers' own effect. The bands below are at the undoped lattice, and the gap's further change is the undoped host's under this strain, in r²SCAN.", "known_error": "Against measured lattices, for 17 dopants in Si, Ge, diamond, GaAs, GaSb and two oxides, the median error in the strain over the dopants' density was 0.25 Å³, or 9%, with every sign right, which passed our check. In those oxides, Nb's in SrTiO₃ was 1% too large, and Sn's in In₂O₃ 37% too small. It has no layered host.", "mean_linear_strain_percent": 0.06, "by_axis_percent": {"across c": 0.08, "along c": 0.019}, "linear_strain_over_the_dopants'_density_ang3": 0.35, "gap's_further_change_eV": -0.019}, "bands": {"method": "Each method is a self-consistent run in VASP 6.6.1 (our patched build) on the structure above, with a Gaussian smearing of 0.08 eV and no spin–orbit coupling. Our own script unfolds its orbitals by projecting them on the host's Bloch states. A doped cell's band edge is where most of the weight of the host's edge state has gone, so the dopant's own states may lie in the gap beyond it. Where the dopant splits degenerate states, an edge or valley is the mean of those that fold onto one k-point of the cell. Changes are from the same cell with no dopant, and an edge's own shift is against the mean potential at the cores of the host's atoms beyond the dopant's neighbours. A share on an atom is that of the weight within all the atoms' spheres. Carriers count as free where over half of their orbital (or 35%, if that gives a whole number of them) lies on the host's few states nearest the edge, or nearly all on its nearest dozen, and the edge itself holds some. Two filled orbitals that share one such state evenly count as one. The plane waves reach 430 eV, with the PAW files Hf_pv, O_GW and Sn_d. The array folds host states near the conduction edge onto each other, and the dopant's self-consistent potential mixes them. The scattering potential is the root-mean-square matrix element between those that first become nearly level, about 1.90 eV from the edge and 0.82 Å⁻¹ apart, times the cell's volume. Where a second band is nearly level at the same wavevector, the mean includes the element with it too, which may be zero by symmetry. In the Born approximation the rate of scattering between them goes as its square. It isn't a mobility, and says nothing of scattering between other states. It's left out where the dopant mixes them strongly with further levels. Levels are from the doped cell's valence edge, and their ranges are over the k-points that were run. The dopant's own are the states with over a quarter of their weight on it, within the energies that were looked at.", "known_error": "For 11 isovalent dopants in tetrahedral hosts and In₂O₃, HSE06's change of gap, with the lattice free, always had the measured sign, and a median error of 0.02 eV, or 18% (15 to 34% in the meta-GGAs). It missed our check on the differences between one host's dopants. In our tests on F in ZnO and Al in Si, a cutoff of 620 eV with finer grids moved the meta-GGAs' change of gap, Fermi level and mass by at most 1%. For Al in 54 atoms of Si, a finer k-mesh moved HSE06's by 3%, 1% and under 1%. The array's shape matters. For 147 dopants in two shapes of cell, scaled to one concentration, r²SCAN's change of gap differed by a median of 0.012 eV (28% of it), and for one in ten by over 0.04 eV, or more than its own size.", "HSE06, a screened hybrid": {"k_mesh": "2×2×2, shifted off Γ", "spin": "It was run without spin.", "outcome": "It gives no free carriers.", "undoped_gap_eV": 2.827, "gap_change_eV": 0.234, "conduction_edge": {"shift_eV": 0.244, "weight_kept_percent": 95, "on_the_dopant_percent": 1.2}, "valence_edge": {"shift_eV": 0.011, "weight_kept_percent": 100, "on_the_dopant_percent": 0.0}, "gap_between_the_cell's_filled_and_empty_bands_at_the_k_points_run_eV": 3.06, "conduction_band_at_the_level_that_one_electron_for_each_dopant_would_reach": {"slope_over_the_undoped_band's": 0.98, "with_only_the_seven_nearest_put_down_to_the_array": 0.96, "with_the_array's_own_slowing": 0.93, "weight_kept_percent": 94, "on_the_dopant_percent": 0.8, "mostly_in_its_shell": "s", "on_the_replaced_atom_when_undoped_percent": 3.3}, "scattering_potential_for_electrons_eV_ang3": 49.0}, "r²SCAN, a meta-GGA": {"k_mesh": "5×5×5, through Γ", "spin": "It was run without spin.", "outcome": "It gives no free carriers.", "undoped_gap_eV": 1.787, "gap_change_eV": 0.238, "conduction_edge": {"shift_eV": 0.239, "weight_kept_percent": 95, "on_the_dopant_percent": 1.3}, "valence_edge": {"shift_eV": 0.001, "weight_kept_percent": 100, "on_the_dopant_percent": 0.0}, "gap_between_the_cell's_filled_and_empty_bands_at_the_k_points_run_eV": 2.025, "conduction_band_at_the_level_that_one_electron_for_each_dopant_would_reach": {"slope_over_the_undoped_band's": 0.98, "with_only_the_seven_nearest_put_down_to_the_array": 0.96, "with_the_array's_own_slowing": 0.93, "weight_kept_percent": 94, "on_the_dopant_percent": 0.9, "mostly_in_its_shell": "d", "on_the_replaced_atom_when_undoped_percent": 3.2}, "scattering_potential_for_electrons_eV_ang3": 46.0, "dopant's_own_levels": [{"shell": "d", "lies": "in the conduction band", "mean_eV": 4.92, "range_eV": [4.67, 5.38], "filled_percent": 0, "on_the_dopant_percent": 38}], "energies_looked_at_eV": [-1.2, 5.5]}, "TASK, a meta-GGA made for band gaps": {"k_mesh": "5×5×5, through Γ", "spin": "It was run without spin.", "outcome": "It gives no free carriers.", "undoped_gap_eV": 2.658, "gap_change_eV": 0.242, "conduction_edge": {"shift_eV": 0.242, "weight_kept_percent": 94, "on_the_dopant_percent": 1.2}, "valence_edge": {"shift_eV": -0.001, "weight_kept_percent": 100, "on_the_dopant_percent": 0.0}, "gap_between_the_cell's_filled_and_empty_bands_at_the_k_points_run_eV": 2.9, "conduction_band_at_the_level_that_one_electron_for_each_dopant_would_reach": {"slope_over_the_undoped_band's": 0.97, "with_only_the_seven_nearest_put_down_to_the_array": 0.96, "with_the_array's_own_slowing": 0.92, "weight_kept_percent": 94, "on_the_dopant_percent": 0.9, "mostly_in_its_shell": "d", "on_the_replaced_atom_when_undoped_percent": 3.3}, "scattering_potential_for_electrons_eV_ang3": 52.0}, "LAK, a meta-GGA made for gaps and bonding": {"k_mesh": "5×5×5, through Γ", "spin": "It was run without spin.", "outcome": "It gives no free carriers.", "undoped_gap_eV": 2.191, "gap_change_eV": 0.225, "conduction_edge": {"shift_eV": 0.227, "weight_kept_percent": 95, "on_the_dopant_percent": 1.2}, "valence_edge": {"shift_eV": 0.002, "weight_kept_percent": 100, "on_the_dopant_percent": 0.0}, "gap_between_the_cell's_filled_and_empty_bands_at_the_k_points_run_eV": 2.416, "conduction_band_at_the_level_that_one_electron_for_each_dopant_would_reach": {"slope_over_the_undoped_band's": 0.98, "with_only_the_seven_nearest_put_down_to_the_array": 0.97, "with_the_array's_own_slowing": 0.93, "weight_kept_percent": 94, "on_the_dopant_percent": 0.8, "mostly_in_its_shell": "s", "on_the_replaced_atom_when_undoped_percent": 3.4}, "scattering_potential_for_electrons_eV_ang3": 46.0, "dopant's_own_levels": [{"shell": "d", "lies": "in the conduction band", "mean_eV": 5.2, "range_eV": [4.94, 5.67], "filled_percent": 0, "on_the_dopant_percent": 41}], "energies_looked_at_eV": [-1.2, 5.9]}, "agreement": "The methods agree on the number of free carriers. At the undoped lattice the gap widens in HSE06, r²SCAN, TASK and LAK."}, "run_times": ["PBEsol relaxation of a doped cell in VASP, 6 runs (72 atoms): 264 to 1,118 s each on 8 vCPUs (AMD EPYC, Intel Xeon).", "r²SCAN relaxation of a doped cell in VASP, 3 runs (72 atoms): 933 to 2,351 s each on 32 vCPUs (AMD EPYC).", "r²SCAN relaxation of a doped cell in VASP (48 atoms): 698 s on 16 vCPUs (AMD EPYC).", "r²SCAN stress of the doped cell in VASP (48 atoms): 887 s on 32 vCPUs (AMD EPYC).", "r²SCAN stress of the undoped cell in VASP (48 atoms): 475 s on 32 vCPUs (AMD EPYC).", "r²SCAN bands of the doped cell in VASP (48 atoms): 755 s on 32 vCPUs (AMD EPYC).", "r²SCAN bands of the undoped cell in VASP (48 atoms): 468 s on 32 vCPUs (AMD EPYC).", "TASK bands of the doped cell in VASP (48 atoms): 613 s on 32 vCPUs (Intel Xeon).", "TASK bands of the undoped cell in VASP (48 atoms): 448 s on 32 vCPUs (AMD EPYC).", "LAK bands of the doped cell in VASP (48 atoms): 1,165 s on 32 vCPUs (Intel Xeon).", "LAK bands of the undoped cell in VASP (48 atoms): 436 s on 32 vCPUs (AMD EPYC).", "HSE06 bands of the doped cell in VASP (48 atoms): 2,412 s on 32 vCPUs (AMD EPYC).", "HSE06 bands of the undoped cell in VASP (48 atoms): 1,456 s on 32 vCPUs (Intel Xeon)."]}